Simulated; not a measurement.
{"formula": "Ni3Pd3Ge2Si", "space_group": "P-62m", "property": "orbital make-up of the electronic states", "method": {"name": "r²SCAN, with Löwdin's projections of the states", "program": "our DFT code", "known_error": "In our tests on 61 crystals, our DFT code and VASP agreed within 0.05 eV on a centre and 1 point on a share nine times in ten, but another choice of orbitals often changes a share by 10 to 60% of itself, and typically moves a centre by 0.1 eV, or by 0.3 for an early metal's d and 0.7 for a metal's p."}, "notes": ["Our DFT code projects the states on free atoms' orbitals, made orthogonal by Löwdin's method, and our own script averages over energy, so counts and shares are approximate.", "A shell's centre is the mean energy of the middle 80% of its filled states, over all its element's atoms, and its marks are the means around their 10% and 90% points. Its count includes its share of the bonds, so a formally empty shell has one too.", "Energies are from the Fermi level, and states are counted down to −12 eV, or −17 for Ge 4s, Ge 4p and Si 3p. A shell may have gaps between its marks, so its centre is a mean and needn't be a level. Weight in a distant band can pull a mark far out, and the centre too.", "Densities of states are of both spins, and are converged to about 5%, except beside narrow peaks and in dips. Those at the Fermi level are averaged over about 0.1 eV, so beside a steep edge they take in its tail.", "The rest of the states lies in shells that aren't named, such as most elements' outer s, or in no orbital, as between the atoms. Most metals' empty p shells aren't projected on, so their neighbours' counts and shares take in part of that weight."], "values": {"filled_shells": {"Ni 3d": {"electrons_per_atom": 8.9, "centre_eV": -1.96, "lower_mark_eV": -4.0, "upper_mark_eV": -0.9}, "Pd 4d": {"electrons_per_atom": 9.3, "centre_eV": -3.62, "lower_mark_eV": -5.6, "upper_mark_eV": -1.5}, "Ge 4s": {"electrons_per_atom": 1.4, "centre_eV": -9.62, "lower_mark_eV": -11.2, "upper_mark_eV": -3.5}, "Ge 4p": {"electrons_per_atom": 2.9, "centre_eV": -4.22, "lower_mark_eV": -6.6, "upper_mark_eV": -0.9}, "Si 3p": {"electrons_per_atom": 3.0, "centre_eV": -4.61, "lower_mark_eV": -6.7, "upper_mark_eV": -1.3}}, "states_at_the_fermi_level_per_eV_per_atom": 0.26, "mean_states_per_eV_per_atom_in_ranges_from_the_fermi_level": {"−1.5 to 0 eV": 0.97, "−0.3 to 0 eV": 0.36, "0 to 0.3 eV": 0.19, "0 to 1.5 eV": 0.28}, "shares_at_the_fermi_level_percent": {"Ni 3d": 34, "Ge 4p": 23, "Pd 4d": 18, "Si 3p": 10, "Ge 4s": 4, "the rest": 12}, "states_at_the_fermi_level_per_eV_per_atom_of_its_element": {"Ni 3d": 0.26, "Pd 4d": 0.14, "Ge 4s": 0.044, "Ge 4p": 0.27, "Si 3p": 0.23}}, "structure": {"cell": {"a": 6.198, "c": 3.53}, "sites": [["Ni", "3f", 0.246, 0, 0], ["Pd", "3g", 0.6061, 0, 0.5], ["Ge", "2c", "1/3", "2/3", 0], ["Si", "1b", 0, 0, 0.5]], "relaxed_in": "r²SCAN", "starting_structure": "a calculated one from the Open Quantum Materials Database"}, "ground_state": {"method": "r²SCAN", "program": "our DFT code", "energy_above_hull_meV_per_atom": 22, "magnetic_order": "none"}, "notes_on_the_results": {"notes": ["Within 1.5 eV of the Fermi level the density of states, per eV and atom and averaged over about 0.1 eV, is highest (2.76) at the lower end of that range. Within 1.5 eV of the Fermi level it is lowest (0.13) at +0.30 eV."]}, "run_times": {"this_property": ["Our DFT code, r²SCAN single point with density of states (9 atoms, 490 k-points, 2,736-point k-mesh for the density of states): 82 s on 4 vCPUs (AMD EPYC)."]}}